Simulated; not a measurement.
{"formula": "Zr2TiCo4As4", "space_group": "Pm", "property": "band gap", "method": {"name": "HSE06, without phonons or spin–orbit coupling", "program": "dft", "known_error": "In our tests HSE06 closed several narrow gaps, of up to 0.3 eV, and an optical one of 0.75 eV. A zero can also be false where the real crystal has a lower symmetry."}, "notes": ["The run keeps the crystal's symmetry, so it could miss a gap that needs orbitals or charges to order.", "The remaining notes are on the crystal's structure and ground state.", "r²SCAN puts the magnetic metals Cr, Fe and Co too low in energy beside many of their compounds, so one that has been made can seem unstable, most of all where that element is among its competing phases.", "r²SCAN can give a metal moments that are too large, or that the real one lacks, and can choose the wrong order."], "caution": "The crystal's structure or ground state is in some doubt; see the notes after the results.", "values": {"band_gap_eV": 0.0}, "structure": {"cell": {"a": 6.236, "b": 3.833, "c": 7.087, "beta": 91.51}, "sites": [["Zr", "1a", 0, 0, 0], ["Zr", "1b", 0.043, 0.5, 0.6143], ["Ti", "1a", 0.5103, 0, 0.1348], ["Co", "1a", 0.3741, 0, 0.7606], ["Co", "1a", 0.8985, 0, 0.3683], ["Co", "1b", 0.1767, 0.5, 0.2514], ["Co", "1b", 0.6832, 0.5, 0.8699], ["As", "1a", 0.2849, 0, 0.431], ["As", "1a", 0.733, 0, 0.675], ["As", "1b", 0.3097, 0.5, 0.9384], ["As", "1b", 0.7839, 0.5, 0.2114]], "relaxed_in": "r²SCAN", "starting_structure": "a calculated one from the Open Quantum Materials Database"}, "ground_state": {"method": "r²SCAN", "program": "dft", "energy_above_hull_meV_per_atom": 99, "band_gap_eV": 0.0, "magnetic_order": "antiferromagnetic", "kind_of_order_is_decided_in_this_method": false}, "notes_on_the_results": {"notes": ["The remaining notes are on the crystal's structure and ground state.", "The magnetic order is undecided, since the lowest states are too close to rank with confidence."]}, "run_times": {"this_property": ["HSE06 single point with band energies (22 atoms, 70 k-points, bands at 12 k-points, spin-polarised): 8.6 min on 32 vCPUs (Intel Xeon).", "HSE06 single point (22 atoms, 70 k-points, spin-polarised): 2.5 min on 32 vCPUs (Intel Xeon).", "Together these used 5.9 vCPU-hours."]}}